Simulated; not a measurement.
{"material": "amorphous Sn₄₄In₂₉Zn₁₇W₁₀ oxide", "nominal_atomic_percent": {"In": 10.41, "O": 64.09, "Sn": 15.8, "W": 3.59, "Zn": 6.1}, "how_its_cells_were_made": "The learned potential PET-MAD-S 1.6 cooled 6 melts of about 100 atoms (starting temperature 3400 to 4000 K) at 74 to 89 K/ps, with its pressure corrected to DFT's, to 45% of their starting temperature, and then to 300 K in a few ps. VASP, in r²SCAN+rVV10 without spin, then relaxed each glass's atoms and volume at 0 K. Springs kept the hot anions from pairing. So fast a quench leaves more disorder than a real glass has, and the composition may really crystallise or unmix.", "cell": "Number 6 of 6. One cell's values scatter about the glass's.", "atoms_in_the_cell": {"In": 10, "O": 63, "Sn": 15, "W": 4, "Zn": 6}, "structure": {"method": "A learned potential's quench, last relaxed in r²SCAN+rVV10 by our DFT code.", "cubic_cell_side_angstrom": 10.862, "positions_angstrom": {"In": [[2.78, 6.12, 9.51], [2.7, 9.79, 0.52], [1.85, 10.5, 8.07], [4.42, 3.29, 4.31], [0.74, 6.71, 1.3], [3.44, 8.28, 3.77], [9.16, 1.14, 7.65], [9.52, 3.17, 5.0], [10.7, 4.02, 9.87], [7.98, 6.35, 0.1]], "O": [[1.32, 2.73, 0.44], [10.54, 2.51, 2.9], [2.59, 1.36, 5.87], [4.88, 4.43, 2.57], [7.64, 3.06, 4.09], [9.8, 4.95, 8.24], [8.27, 6.02, 5.96], [1.86, 5.8, 7.54], [7.1, 1.08, 8.27], [0.02, 10.4, 9.23], [2.5, 8.39, 8.29], [1.08, 5.55, 10.52], [2.52, 2.47, 3.36], [9.75, 4.87, 3.8], [8.53, 3.23, 6.94], [3.97, 2.26, 8.29], [10.27, 7.61, 2.65], [4.43, 6.43, 8.09], [9.05, 1.03, 5.4], [5.16, 1.47, 3.58], [0.54, 3.54, 5.87], [8.92, 9.88, 7.14], [1.92, 8.29, 2.38], [10.53, 7.54, 5.55], [3.99, 10.32, 7.39], [5.51, 9.05, 9.71], [4.66, 9.93, 1.38], [4.37, 7.1, 2.23], [0.51, 1.33, 7.29], [10.61, 7.85, 8.46], [2.64, 0.4, 9.87], [5.01, 5.18, 5.05], [0.09, 10.43, 3.97], [9.7, 9.98, 0.9], [3.41, 10.23, 4.35], [6.39, 3.31, 9.81], [3.64, 4.31, 10.35], [3.42, 7.77, 10.67], [5.48, 2.14, 5.96], [8.37, 9.22, 9.67], [8.47, 8.65, 4.45], [2.7, 7.24, 5.48], [8.94, 4.29, 0.44], [7.04, 0.63, 0.2], [9.52, 2.19, 9.56], [6.31, 10.59, 5.47], [1.61, 0.15, 1.89], [7.74, 6.42, 8.75], [0.96, 9.57, 6.43], [1.61, 3.25, 8.65], [3.13, 3.8, 6.07], [5.36, 7.79, 4.5], [7.58, 6.03, 2.97], [5.96, 5.91, 0.29], [4.36, 2.11, 0.72], [1.28, 4.79, 2.36], [0.89, 8.7, 0.18], [6.29, 8.36, 7.13], [6.39, 4.49, 7.44], [6.87, 2.95, 1.51], [7.12, 8.11, 1.11], [9.79, 7.21, 0.05], [7.25, 0.16, 2.76]], "Sn": [[4.56, 8.49, 8.06], [7.18, 1.19, 4.48], [3.63, 5.72, 6.4], [5.88, 2.63, 7.91], [9.98, 9.63, 5.51], [5.29, 4.04, 0.62], [9.23, 6.75, 4.15], [5.67, 6.15, 3.41], [7.95, 2.46, 10.73], [5.23, 7.96, 0.62], [3.0, 2.37, 10.04], [4.44, 0.36, 5.7], [1.15, 7.59, 6.91], [0.24, 9.51, 2.21], [5.63, 0.84, 1.7]], "W": [[1.71, 2.7, 6.86], [1.22, 3.05, 2.25], [10.18, 8.88, 9.91], [8.15, 5.1, 7.48]], "Zn": [[6.77, 8.74, 5.31], [6.77, 10.45, 9.44], [7.97, 9.73, 1.54], [1.91, 0.45, 3.85], [8.26, 4.16, 2.53], [7.98, 8.3, 7.96]]}}, "density": {"method": "The volume that VASP's r²SCAN+rVV10 gave after the learned potential's quench.", "known_error": "It was 4% from the measured density (root mean square) in 45 oxide glasses and dense films.", "g_per_cm3": 6.56}, "thermal_conductivity": {"method": "Calculated by the harmonic theory of Allen and Feldman, in r²SCAN+rVV10 without spin, by our plane-wave PAW DFT code. That relaxed the cell's atoms again at its volume, to 0.003 eV/Å, and found its force constants by perturbation theory, at 500 eV and Γ. They were interpolated to 4×4×4 wavevectors, with the long-ranged forces of the Born charges. A mode's diffusivity sums its couplings to the others by the heat flux, and we gave that sum's delta function a Gaussian's standard deviation of 1 meV, which is four spacings of the lower half of the modes. The modes have Bose–Einstein statistics, and the structure is frozen at every temperature. Anharmonicity, the long free paths of sound waves, any electrons' heat and a film's interfaces are left out.", "known_error": "It usually reads low, and it failed its check on films. For about 55 bulk oxide glasses at room temperature, it gave a median 0.8 of the measured value, and 0.65 to 1.1 for eight in ten. About a quarter of those were measured as diffusivities, which we multiplied by our own heat capacities. For 19 oxide and nitride films the median was 0.8 too, but that range was 0.5 to 1.6, and it predicted the changes between one laboratory's films no better than assuming none. In–Zn and In–Ga–Zn oxides read 0.45 to 0.75, and no oxide of Hf or Zr could be checked. Other temperatures are nearly unchecked, and the cold values can be much lower still, as Si₃N₄'s was at 100 K.", "at_300_k_w_per_m_k": 0.704, "along_x_y_and_z_at_300_k_w_per_m_k": [0.689, 0.696, 0.727], "by_temperature_w_per_m_k": {"100 K": 0.403, "150 K": 0.523, "200 K": 0.605, "250 K": 0.663, "300 K": 0.704, "400 K": 0.755, "500 K": 0.783, "600 K": 0.8}}, "dielectric_response": {"method": "Perturbation theory in r²SCAN+rVV10 by our DFT code, on a shifted 2×2×2 mesh, with the ions' part from the harmonic modes at Γ. One soft mode can dominate that part in a cell.", "known_error": "These weren't themselves checked against measurements. In 356 oxide cells both constants were a median 2% above those of a method in VASP, whose static constant erred by about 25% against measured oxides. That one was 1.6 to 1.8 times too high for five of nine films with much La or Zr, and only 0.4 to 0.6 of the four highest measured constants, those of Nb₂O₅, SrTa₂O₆, LaLuO₃ and a bismuth borate.", "electronic_dielectric_constant": 4.24, "static_dielectric_constant": 15.2, "mean_born_charges_e": {"In": 3.48, "O": -2.08, "Sn": 4.02, "W": 5.58, "Zn": 2.25}}, "run_times": ["r²SCAN+rVV10 relaxation, perturbation theory with a field and Allen–Feldman sums in our DFT code (98 atoms): 644 s on 16 vCPUs (AMD EPYC)."]}